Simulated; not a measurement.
{"formula": "CoAlF5", "space_group": "Immm", "property": "altermagnetism and spin splitting", "method": {"name": "r²SCAN+U (U = 2.3 eV on Co)", "program": "dft", "known_error": "Its classing of a given order agreed with a second analysis for all 137 antiferromagnets in our tests, so it is as sure as the calculated order and structure."}, "notes": ["The remaining notes are on the crystal's structure and ground state.", "In our tests on five chlorides and bromides, the gap in r²SCAN with a U was up to 1.5 eV too narrow. We have tested no fluoride, whose gap may be several eV too narrow.", "r²SCAN+U can choose the wrong magnetic order, or give one to a crystal that really has none."], "structure": {"cell": {"a": 3.533, "b": 6.147, "c": 7.45}, "sites": [["Co", "2a", 0, 0, 0], ["Al", "2c", 0.5, 0.5, 0], ["F", "2d", 0.5, 0, 0.5], ["F", "4h", 0, 0.2968, 0.5], ["F", "4i", 0, 0, 0.2605]], "relaxed_in": "r²SCAN+U (U = 2.3 eV on Co)", "starting_structure": "a calculated one from the Materials Project"}, "values": {"is_altermagnet": false, "largest_spin_moment_within_a_sphere_μB": 2.61}, "ground_state": {"method": "r²SCAN+U", "program": "dft", "energy_above_hull_meV_per_atom": 42, "magnetic_order": "antiferromagnetic"}, "notes_on_the_results": {"notes": ["In the calculated order, spins are opposed in all of the Co–Co pairs at 3.53 Å. The real crystal's pattern can be another.", "It isn't an altermagnet, since a translation takes one spin's atoms to the other's, which makes the two spins' bands the same at every k-point.", "The remaining notes are on the crystal's structure and ground state.", "The search for the ground state also went on from the structure and moments of another calculation of this crystal, which had ended lower than its usual starts, and whose times aren't counted here. That calculation began from the same starting structure."]}}